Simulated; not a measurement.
{"formula": "Zn2SnSiN4", "space_group": "I-4", "property": "spin–orbit splittings at the band edges", "method": {"name": "r²SCAN with spin–orbit coupling", "program": "dft", "known_error": "In our tests on 11 semiconductors with no atom heavier than tellurium, r²SCAN's split-off energies were typically 5% under the measured ones (in Carrier and Wei, arXiv:cond-mat/0403409), while its gaps are usually too narrow, and its spin splittings have had only one test against measurement (Sakano et al., arXiv:1205.3005)."}, "notes": ["The bands, and so the gap, were made self-consistent with spin–orbit coupling, with no atom moved.", "Coordinates of k are in the reciprocal axes of the conventional cell.", "The remaining notes are on the crystal's structure and ground state.", "The gap in r²SCAN is typically 20 to 30% too narrow, by our tests."], "values": {"r²SCAN_gap_without_the_coupling_eV": 1.84, "r²SCAN_gap_with_the_coupling_eV": 1.83, "valence_top_at": "near k = (0.56, 0.02, 0)", "conduction_bottom_at": "Γ", "valence_spin_splitting_meV": 21, "conduction_spin_splitting_meV": 0, "conduction_spin_splitting_coefficient_α_eV_Å": "under 0.05"}, "structure": {"cell": {"a": 4.589, "c": 8.936}, "sites": [["Zn", "2a", 0, 0, 0], ["Zn", "2c", 0, 0.5, 0.25], ["Sn", "2b", 0, 0, 0.5], ["Si", "2d", 0, 0.5, 0.75], ["N", "8g", 0.2197, 0.2762, 0.8626]], "relaxed_in": "r²SCAN", "starting_structure": "a calculated one from the Open Quantum Materials Database"}, "ground_state": {"method": "r²SCAN", "program": "dft", "energy_above_hull_meV_per_atom": 26, "magnetic_order": "none"}, "notes_on_the_results": {"notes": ["Without the coupling, neither edge is a threefold level that lies clear of the other bands, so no split-off energy is given.", "Spins at the valence edge: the band's two branches lie 21 meV apart. The edge is a valley away from the k-points at which time reversal makes them meet, so it has no linear coefficient.", "Spins at the conduction edge: the band's two branches lie within 1 meV of each other. Near Γ they have no splitting that is linear in k, or one with a coefficient under 0.05 eV Å."]}, "run_times": {"this_property": ["r²SCAN+SOC single point with band energies (8 atoms, 5×5×5 k-mesh, with a search for the band edges over many further k-points): 10 s on 16 vCPUs (AMD EPYC)."]}}